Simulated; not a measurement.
{"formula": "C12H16CoN2O8", "space_group": "Imm2", "property": "altermagnetism and spin splitting", "method": {"name": "r²SCAN+rVV10", "program": "dft", "known_error": "Its classing of a given order agreed with a second analysis for all 137 antiferromagnets in our tests, so it is as sure as the calculated order and structure."}, "notes": ["The remaining notes are on the crystal's structure and ground state.", "Without a U, the gap in r²SCAN+rVV10 of a compound with moments on an open d shell can be several times too narrow.", "r²SCAN+rVV10 can choose the wrong magnetic order, or give one to a crystal that really has none."], "caution": "The crystal's structure or ground state is in some doubt; see the notes after the results.", "values": {"is_altermagnet": false, "largest_spin_moment_within_a_sphere_μB": 2.62}, "structure": {"cell": {"a": 9.365, "b": 10.174, "c": 7.109}, "sites": [["N", "2a", 0, 0, -0.012], ["N", "2a", 0, 0, 0.381], ["H", "4c", 0.2205, 0, 0.0072], ["H", "4c", 0.2215, 0, 0.3593], ["H", "4d", 0, 0.2572, 0.3971], ["H", "4d", 0, 0.3777, 0.695], ["H", "8e", 0.1454, 0.2106, 0.7952], ["H", "8e", 0.2378, 0.1594, 0.6172], ["Co", "2a", 0, 0, 0.6846], ["C", "4c", 0.1217, 0, 0.0866], ["C", "4c", 0.1219, 0, 0.2818], ["C", "4d", 0, 0.3509, 0.0479], ["C", "4d", 0, 0.3637, 0.3955], ["C", "4d", 0, 0.4313, 0.2251], ["C", "4d", 0, 0.4318, 0.5644], ["O", "8e", 0.1192, 0.3181, 0.9801], ["O", "8e", 0.1518, 0.1443, 0.6949]], "relaxed_in": "r²SCAN+rVV10", "starting_structure": "a measured one from the Crystallography Open Database"}, "ground_state": {"method": "r²SCAN+rVV10", "program": "dft", "energy_above_hull_meV_per_atom": 151, "magnetic_order": "antiferromagnetic"}, "notes_on_the_results": {"notes": ["In the calculated order, spins are opposed in all of the Co–Co pairs at 7.11 Å and in half at 7.77 Å. The real crystal's pattern can be another.", "It isn't an altermagnet, since a translation takes one spin's atoms to the other's, which makes the two spins' bands the same at every k-point. None of the orders that were searched is one.", "The remaining notes are on the crystal's structure and ground state.", "In its magnetic order, a distortion strains the crystal by up to 0.4% and shifts atoms by up to 0.01 Å, which is averaged out in the structure that is given."]}}